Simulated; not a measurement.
{"property": "hyperfine couplings of a paramagnetic defect, as ESR and ENDOR would see them", "host": "hexagonal La₂O₃", "formula": "La2O3", "defect": "Zr on a site of La next to a vacancy of La", "symbol": "Zr_La–v_La", "charge": -3, "spin_S": "1/2", "method": "Every coupling is calculated by DFT, and not measured, in the plane-wave PAW program VASP 6.6.1 (a patched build), with the tensors as in Szász, Hornos, Marsman and Gali (Phys. Rev. B 88, 075202). Each is under its method's name: the screened hybrid HSE06; DD-PBE0, an unscreened hybrid with a share of 1/ε∞ = 0.225 of exact exchange (with ε∞ from r²SCAN in our DFT code); the meta-GGA r²SCAN; or the GGA PBEsol. With less exact exchange a trapped carrier tends to spread further. The cell has 120 sites, on r²SCAN's lattice from our DFT code, with the Γ point alone, a cutoff of 400 eV and the PAW files La_GW, O and Zr_sv_GW. The starting structure and the spin came from an earlier search over sites, shapes and spins, in r²SCAN and HSE06 in our DFT code. HSE06 relaxed it at that spin, aiming at forces under 0.05 eV/Å. Each method was then made self-consistent at that one structure and spin, from HSE06's orbitals. The contact term includes VASP's perturbative term for the core's polarisation at O, which VASP finds with a GGA's potential in every method. It leaves out the frozen core's polarisation at La and Zr. No quadrupole coupling is given for La, as the field gradient there depends too much on the PAW file or on spin–orbit coupling. The calculation is scalar-relativistic, with no spin–orbit coupling, and so has no g shift and no orbital term. It has no vibrations either. Nuclear spins, moments and abundances are from EasySpin's table, after Stone (IAEA INDC(NDS)-0658 and 0650).", "lab_check": "For nuclei other than transition-metal guests' own, the method passed its check against 73 measured couplings of 45 centres: HSE06's median error in a coupling's size was 7%, with 65 within 30%. DD-PBE0's was 7%, r²SCAN's 10% and PBEsol's 19%. HSE06's median error in 16 measured quadrupole couplings' sizes was 8%, and 58 of 71 centres had the point group of their source's model. Signs weren't checked, and many of the measured values were read from abstracts or from others' tables. Another 8 measured centres have no finished calculation.", "known_error": "In tests in HSE06 on a few centres, the largest coupling of the atom with the most spin changed by up to 7% in a cell twice as large (5 centres, in SiC, AlN, Si₃N₄ and HfO₂), by up to 3% with a higher cutoff and finer grids (9 centres), and by under 1% when relaxed further (10). In the first two of those tests, weaker couplings changed by up to 11% and 6%. All of those were at the Γ point. For five more centres in smaller cells of InGaZnO₄, In₂O₃ and ZnO, three of them at a mean-value point, the higher cutoff and finer grids changed none by over 4%. In narrower gaps the spin reaches further, and the errors are larger: for Se⁺ in Si, in PBEsol, 512 sites on a mesh changed the nearest Si's coupling by about 20%, and a weaker one by over a factor of two. Each PAW file was tested on a few small radicals or free ions, against all-electron X2C in PySCF in the same functional, with the coupling's operator by our own code. Each isotope below has VASP's error in a for the worst test with s-like spin, and for the worst with pure p or d spin, whose a comes from polarisation alone, where there was such a test. Those errors are percentages of the all-electron HSE06 value, and a positive one lies on the side away from zero. With p or d spin, much of r²SCAN's and PBEsol's difference from HSE06 in a is this error in the core's treatment, so b and the atoms' spins compare the functionals more fairly. The field gradients weren't tested in that way. Quadrupole couplings of B, Zn, Ga, Ge and In may be somewhat off. Searching 61 defects again, with three times the random moves, found a lower state at 7 of their 183 stable charges (4%).", "definitions": "Couplings are for H = S·A·I, with the state's whole spin S, and include the sign of the isotope's magnetic moment. The isotropic part a is the contact term. The axial part b is half of the dipolar principal value of largest size, so an axial tensor has a + 2b along its axis and a − b across it. At g = 2, 28.0 MHz splits a line by 1 mT. Vzz is the electric field gradient's principal value of largest size, and η is |Vxx − Vyy|/|Vzz|. In the methods other than HSE06, b and Vzz are from the principal values whose axes lie nearest to HSE06's. An atom's spin is the net spin, in electrons, of all the space that is nearer to it than to any other atom, so a vacancy's is shared among its neighbours. The parts by angular momentum are those within its PAW sphere, which misses much of a diffuse orbital and can take in some of a neighbour's. Places are in Å from the defect's middle. They and the axes are in the Cartesian frame of the primitive cell below. A small v is a vacancy.", "notes": ["In HSE06 24% of the net spin lies on the half of the cell's atoms that are furthest from the defect and from its main spins, so its couplings probably depend on the cell's size.", "A small a of Zr is rough, and wasn't used in finding the point group. The couplings were calculated with VASP's fine grid doubled. "], "structure_in_HSE06": {"in_words": "One Zr lies 0.35 Å from a 7-fold site of La, with 5 O at 1.99 to 2.16 Å. A 7-fold site of La is empty, 3.83 Å from the Zr. Of the host's other atoms, these have drawn together: O–La from 3.68 to 2.70 Å. Of the host's other atoms, these have drawn apart: La–O from 2.73 to 3.68 Å.", "atoms_as_element_x_y_z_spin": ["Zr 0.90 1.68 -0.16 0.01", "O 1.24 -0.23 -0.61 0.00", "O 2.67 2.68 -0.26 0.05", "O -0.26 1.17 1.47 0.00", "O -0.74 2.87 -0.61 0.00", "O 1.02 1.79 -2.31 0.00", "O -0.90 -4.05 -0.60 0.00", "O -3.04 -0.39 -0.52 0.00", "O 1.38 -2.89 1.74 0.00", "O -3.15 -2.91 1.84 0.00", "O 0.96 4.30 1.72 0.00", "O 3.18 0.44 1.80 0.00", "O -0.90 -1.61 -3.17 0.00", "O -0.90 -1.55 3.66 0.00", "La 1.13 -0.47 -2.98 0.00", "La -0.91 -3.84 3.07 0.00", "La -0.90 2.98 -3.06 0.00", "La -2.77 1.76 0.11 0.00", "La 3.08 2.87 -2.91 0.10", "La 1.13 -0.46 3.04 0.00", "La -3.01 -0.63 3.11 0.00", "La -0.94 -3.94 -2.92 0.00"]}, "spin_on_all_atoms_by_element": {"HSE06": {"La": 0.51, "O": 0.48, "Zr": 0.01}, "DD-PBE0": {"La": 0.51, "O": 0.48, "Zr": 0.01}, "r²SCAN": {"La": 0.53, "O": 0.45, "Zr": 0.02}, "PBEsol": {"La": 0.55, "O": 0.43, "Zr": 0.02}}, "isotopes": {"⁹¹Zr": {"I": "5/2", "γ/2π_MHz/T": -3.975, "Q_barn": -0.176, "natural_abundance_percent": 11.22, "tests_on_radicals": {"with pure d spin": {"all_electron_a_in_HSE06_MHz": 241, "VASP's_error_percent": {"HSE06": 16, "r²SCAN": 58}}, "with s-like spin": {"all_electron_a_in_HSE06_MHz": -255, "VASP's_error_percent": {"HSE06": -12, "r²SCAN": -9, "PBEsol": -10}}, "VASP's_error_in_b_in_HSE06_percent": 0}}, "¹³⁹La": {"I": "7/2", "γ/2π_MHz/T": 6.061, "Q_barn": 0.2, "natural_abundance_percent": 99.91, "tests_on_radicals": {"with pure d spin": "none", "with s-like spin": {"all_electron_a_in_HSE06_MHz": 2920, "VASP's_error_percent": {"HSE06": -8, "r²SCAN": -11, "PBEsol": -17}}, "VASP's_error_in_b_in_HSE06_percent": -2}}, "¹⁷O": {"I": "5/2", "γ/2π_MHz/T": -5.774, "Q_barn": -0.0256, "natural_abundance_percent": 0.038, "tests_on_radicals": {"with s-like spin": {"all_electron_a_in_HSE06_MHz": -275, "VASP's_error_percent": {"HSE06": 3, "r²SCAN": 15, "PBEsol": 6}}, "with pure p spin": {"all_electron_a_in_HSE06_MHz": -58.8, "VASP's_error_percent": {"HSE06": 5, "r²SCAN": 69, "PBEsol": 19}}, "VASP's_error_in_b_in_HSE06_percent": 2}}}, "about_the_shells": "No symmetry was imposed on the runs. The approximate point group has those of the crystal's operations that keep the nearby atoms within 0.07 Å (0.2 Å in a flexible network, if its bonds match), and the main spins and their couplings within 15%, in HSE06 or on a mesh if one was run. Spins and tensors are averaged over it, since the supercell and its k-point often have less symmetry than the defect. Where they split like nuclei by more than that, the group found is too low. A shell is the nuclei of one element that lie about as far from the defect's middle and whose principal values match within about 5% of the largest, by symmetry or by chance. Its values are their mean, and its place, neighbours and axis are those of one of them. Only the defect's own atoms, those with the most spin and the most strongly coupled are given, and none that lies nearly as close to the defect's image in the next cell. The values are for one frozen structure, whose spin can be gathered on fewer atoms than ESR finds. A real centre that hops or tunnels between like distortions shows their average, and one on another of the host's sites may differ.", "approximate_point_group": "C1", "shells": [{"nucleus": "⁹¹Zr", "count": 1, "role": "the defect's own", "place_Å": "0.90 1.68 -0.16", "from_the_nearest_atom_with_the_most_spin_Å": 3.7, "neighbours": "5 O at 1.99 to 2.16 Å", "spin_on_each_atom": {"HSE06": 0.014, "DD-PBE0": 0.014, "r²SCAN": 0.016, "PBEsol": 0.02}, "spin_in_its_sphere_in_HSE06": {"s": 0.003, "d": 0.01}, "isotropic_a_MHz": {"HSE06": -13.2, "DD-PBE0": -12.9, "r²SCAN": -11.3, "PBEsol": -15.4}, "axial_b_MHz": {"HSE06": 0.3, "DD-PBE0": 0.3, "r²SCAN": 0.27, "PBEsol": 0.43}, "principal_values_in_HSE06_MHz": [-13.7, -13.3, -12.6], "axis_of_b_in_HSE06": "-0.55 -0.25 0.80", "quadrupole_coupling_eQVzz/h_MHz": {"HSE06": -64.2, "DD-PBE0": -64.0, "r²SCAN": -63.1, "PBEsol": -61.5}, "η_in_HSE06": 0.89}, {"nucleus": "¹³⁹La", "count": 1, "role": "the one with the most spin in HSE06", "place_Å": "3.08 2.87 -2.91", "neighbours": "7 O at 2.33 to 2.90 Å", "spin_on_each_atom": {"HSE06": 0.103, "DD-PBE0": 0.102, "r²SCAN": 0.101, "PBEsol": 0.096}, "spin_in_its_sphere_in_HSE06": {"s": 0.001, "p": 0.004, "d": 0.044, "f": 0.009}, "isotropic_a_MHz": {"HSE06": 32.1, "DD-PBE0": 31.6, "r²SCAN": 34.6, "PBEsol": 38.5}, "axial_b_MHz": {"HSE06": 5.02, "DD-PBE0": 5.32, "r²SCAN": 4.83, "PBEsol": 5.61}, "principal_values_in_HSE06_MHz": [42.1, 29.5, 24.6], "axis_of_b_in_HSE06": "0.69 0.44 0.57"}, {"nucleus": "¹³⁹La", "count": 1, "place_Å": "1.04 6.32 -2.97", "from_the_nearest_atom_with_the_most_spin_Å": 4.0, "neighbours": "7 O at 2.32 to 2.76 Å", "spin_on_each_atom": {"HSE06": 0.005, "DD-PBE0": 0.005, "r²SCAN": 0.007, "PBEsol": 0.008}, "spin_in_its_sphere_in_HSE06": {"d": 0.003, "f": 0.002}, "isotropic_a_MHz": {"HSE06": 20.7, "DD-PBE0": 20.8, "r²SCAN": 18.7, "PBEsol": 20.6}, "axial_b_MHz": {"HSE06": -0.37, "DD-PBE0": -0.37, "r²SCAN": -0.39, "PBEsol": -0.41}, "principal_values_in_HSE06_MHz": [21.2, 20.9, 20.0], "axis_of_b_in_HSE06": "-0.08 0.09 0.99"}, {"nucleus": "¹³⁹La", "count": 1, "place_Å": "4.93 1.73 0.15", "from_the_nearest_atom_with_the_most_spin_Å": 3.75, "neighbours": "7 O at 2.38 to 2.82 Å", "spin_on_each_atom": {"HSE06": 0.101, "DD-PBE0": 0.101, "r²SCAN": 0.101, "PBEsol": 0.096}, "spin_in_its_sphere_in_HSE06": {"s": 0.001, "p": 0.004, "d": 0.04, "f": 0.01}, "isotropic_a_MHz": {"HSE06": 7.5, "DD-PBE0": 7.12, "r²SCAN": 12.8, "PBEsol": 14.4}, "axial_b_MHz": {"HSE06": 6.83, "DD-PBE0": 7.08, "r²SCAN": 6.62, "PBEsol": 6.95}, "principal_values_in_HSE06_MHz": [21.2, 1.32, 0.02], "axis_of_b_in_HSE06": "-0.07 0.89 -0.45"}, {"nucleus": "¹³⁹La", "count": 1, "place_Å": "5.00 -0.60 -2.93", "from_the_nearest_atom_with_the_most_spin_Å": 3.97, "neighbours": "7 O at 2.31 to 2.76 Å", "spin_on_each_atom": {"HSE06": 0.005, "DD-PBE0": 0.005, "r²SCAN": 0.007, "PBEsol": 0.008}, "spin_in_its_sphere_in_HSE06": {"d": 0.003, "f": 0.002}, "isotropic_a_MHz": {"HSE06": 19.8, "DD-PBE0": 19.9, "r²SCAN": 17.8, "PBEsol": 19.0}, "axial_b_MHz": {"HSE06": -0.38, "DD-PBE0": -0.38, "r²SCAN": -0.39, "PBEsol": -0.37}, "principal_values_in_HSE06_MHz": [20.4, 19.9, 19.0], "axis_of_b_in_HSE06": "0.04 -0.36 0.93"}, {"nucleus": "¹³⁹La", "count": 1, "place_Å": "3.01 5.10 0.14", "from_the_nearest_atom_with_the_most_spin_Å": 3.78, "neighbours": "7 O at 2.39 to 2.75 Å", "spin_on_each_atom": {"HSE06": 0.1, "DD-PBE0": 0.099, "r²SCAN": 0.1, "PBEsol": 0.095}, "spin_in_its_sphere_in_HSE06": {"s": 0.001, "p": 0.004, "d": 0.04, "f": 0.009}, "isotropic_a_MHz": {"HSE06": 3.23, "DD-PBE0": 2.89, "r²SCAN": 8.08, "PBEsol": 9.9}, "axial_b_MHz": {"HSE06": 7.22, "DD-PBE0": 7.47, "r²SCAN": 7.04, "PBEsol": 7.32}, "principal_values_in_HSE06_MHz": [17.7, -4.42, -3.55], "axis_of_b_in_HSE06": "0.73 -0.53 -0.43"}, {"nucleus": "¹³⁹La", "count": 1, "place_Å": "5.00 8.53 0.15", "from_the_nearest_atom_with_the_most_spin_Å": 6.72, "neighbours": "7 O at 2.32 to 2.75 Å", "spin_on_each_atom": {"HSE06": 0.004, "DD-PBE0": 0.004, "r²SCAN": 0.005, "PBEsol": 0.006}, "spin_in_its_sphere_in_HSE06": {"d": 0.002, "f": 0.001}, "isotropic_a_MHz": {"HSE06": 14.2, "DD-PBE0": 14.4, "r²SCAN": 13.4, "PBEsol": 14.4}, "axial_b_MHz": {"HSE06": -0.28, "DD-PBE0": -0.28, "r²SCAN": -0.32, "PBEsol": -0.3}, "principal_values_in_HSE06_MHz": [14.8, 14.3, 13.7]}, {"nucleus": "¹⁷O", "count": 1, "place_Å": "2.93 5.13 -2.31", "from_the_nearest_atom_with_the_most_spin_Å": 2.35, "neighbours": "4 La at 2.32 to 2.45 Å", "spin_on_each_atom": {"HSE06": 0.077, "DD-PBE0": 0.076, "r²SCAN": 0.071, "PBEsol": 0.064}, "spin_in_its_sphere_in_HSE06": {"p": 0.015}, "isotropic_a_MHz": {"HSE06": -2.2, "DD-PBE0": -2.07, "r²SCAN": -4.24, "PBEsol": -0.06}, "core's_part_of_a_in_HSE06_MHz": 2.8, "axial_b_MHz": {"HSE06": -4.01, "DD-PBE0": -4.01, "r²SCAN": -4.0, "PBEsol": -3.05}, "principal_values_in_HSE06_MHz": [-10.2, 1.88, 1.72], "axis_of_b_in_HSE06": "0.82 -0.45 0.35", "quadrupole_coupling_eQVzz/h_MHz": {"HSE06": 1.02, "DD-PBE0": 1.02, "r²SCAN": 0.95, "PBEsol": 0.87}, "η_in_HSE06": 0.74}], "agreement_between_methods": {"about": "Each is against HSE06. The overlap is 1 − Σ|s − s′|/Σ(|s| + |s′|) over all atoms, and is 1 where their spins are the same. The counts and the mean are over the shells above that have a principal value of 5 MHz or more in HSE06, and the mean is of the changes' sizes, in the principal value whose axis lies nearest to that of HSE06's largest. DD-PBE0 has nearly HSE06's share of exact exchange in this host, so their agreement is little test.", "DD-PBE0": {"overlap_of_the_atoms'_spins": 1.0, "shells_with_the_same_sign_of_a": "8 of 8", "same_strongest_shell": true, "mean_change_in_the_largest_principal_value_percent": 1}, "r²SCAN": {"overlap_of_the_atoms'_spins": 0.97, "shells_with_the_same_sign_of_a": "8 of 8", "same_strongest_shell": true, "mean_change_in_the_largest_principal_value_percent": 14}, "PBEsol": {"overlap_of_the_atoms'_spins": 0.92, "shells_with_the_same_sign_of_a": "8 of 8", "same_strongest_shell": true, "mean_change_in_the_largest_principal_value_percent": 19}}, "host_crystal": {"space_group": "P-3m1", "primitive_cell_Å": ["3.9352 0.0000 0.0000", "-1.9676 3.4080 0.0000", "0.0000 0.0000 6.1270"], "supercell_matrix": [[2, 4, 0], [2, -2, 0], [-1, -2, -2]], "nearest_image_Å": 13.6}, "run_times": ["a rough start in PBEsol or PBEsol+U, an HSE06 relaxation, and the couplings in HSE06 and then in the three other methods, in VASP (119 atoms): 17,590 s on 16 vCPUs (AMD EPYC)."]}